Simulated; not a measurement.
{"formula": "HfZrCN", "space_group": "R3m", "property": "surface energy and work function", "of": {"face": "(1 0 -1 1)", "terminations": ["half a plane of Zr, with N at 0.69 Å beneath it as cut", "half a plane of Zr, with C at 0.69 Å beneath it as cut"]}, "method": {"name": "r²SCAN on a slab", "program": "dft", "known_error": "In our r²SCAN tests, work functions were 0.2 eV too low on average and up to 0.7 (37 faces of 16 crystals), and five elements' mean surface energies within 21% of measurement; compounds' are untested."}, "notes": ["The surface stress is rough: in our test on one face of a metal, it went from 0.8 to 1.9 N/m with the mesh and the thickness.", "The cut leaves half of one plane on each side, and a face that ends in a whole plane can have very different values.", "The cut breaks 17.0 Hf–Zr (3.24 to 3.30 Å), 17.0 Zr–Zr (3.26 Å), 11.3 Hf–Hf (3.26 Å), 8.5 Zr–C (2.31 Å), 8.5 Zr–N (2.34 Å), 5.7 Hf–C (2.28 Å) and 5.7 Hf–N (2.30 Å) bonds per nm², for the two new faces together.", "The slab's two sides differ, so its energy and stress are their means, and any pair of numbers is in the order of the terminations.", "The slab is bare and stoichiometric. A learned potential (PET-OMat) chose its cut and starting positions, from which r²SCAN relaxed it, with its middle held. A reconstruction may have been missed, and no other thickness was tried.", "The values leave out spin–orbit coupling."], "values": {"mean_surface_energy_J_per_m2": 2.81, "work_function_eV": [2.68, 2.22], "mean_tensile_surface_stress_averaged_over_directions_N_per_m": 0.6, "outer_atoms_move_out_from_slab_middle_A": [{"Zr": -0.17}, {"Zr": -0.13}]}, "structure": {"cell": {"a": 3.264, "c": 16.015}, "sites": [["Hf", "3a", 0, 0, 0], ["Zr", "3a", 0, 0, 0.4977], ["C", "3a", 0, 0, 0.7473], ["N", "3a", 0, 0, 0.2506]], "relaxed_in": "r²SCAN", "starting_structure": "a calculated one from the Materials Project", "slab": {"atoms": 48, "thickness_A": 16.7, "surface_cell": {"a": 5.66, "b": 6.53, "gamma": 73.2}}}, "ground_state": {"method": "r²SCAN", "program": "dft", "energy_above_hull_meV_per_atom": 8, "magnetic_order": "none"}, "notes_on_the_results": {"notes": ["Another cut of this face gives 2.82 J/m², as the mean of its two sides.", "Another cut of this face gives 2.62 J/m², as the mean of its two sides."]}, "run_times": {"this_property": ["The learned potential PET-OMat, first guess at the structure, which DFT may not use (4 atoms): 7 s on 4 vCPUs (Intel Xeon).", "The learned potential PET-OMat, screening and relaxations of candidate slabs, 3 runs (at most 112 atoms): from 19 s (1 face) to 2.4 min (13 faces) on 16 vCPUs, summing to 3.1 min.", "r²SCAN relaxation in a fixed cell (28 atoms, 72 k-points, cell with vacuum, 6 steps): 4.4 min on 4 vCPUs (Intel Xeon Platinum 8488C).", "r²SCAN relaxation in a fixed cell, 5 runs (cell with vacuum): from 14 s (12 atoms, 144 k-points, 5 steps) to 5.2 min (48 atoms, 42 k-points, 6 steps) on 16 vCPUs, summing to 8.4 min.", "r²SCAN single point, 7 runs: from 26 s (8 atoms, 2,160 k-points) to 3.8 min (48 atoms, 90 k-points, cell with vacuum) on 16 vCPUs, summing to 12 min.", "r²SCAN single point, 4 runs: from 41 s (4 atoms, 3,757 k-points) to 2.6 min (4 atoms, 4,080 k-points) on 4 vCPUs, summing to 6.6 min.", "Together these used 7.0 vCPU-hours.", "These runs were for 6 cuts of its faces together."]}}